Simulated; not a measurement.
{"formula": "MgIrGe", "space_group": "Pnma", "property": "optical response and colour of a metal", "method": {"name": "r²SCAN", "program": "dft", "known_error": "In our tests on 21 metals, its reflectance near 633 nm missed the measured one by 4 percentage points in the median, but by 19 to 28 in copper, TiN and AuAl₂, and in an earlier test by 38 in VN."}, "notes": ["The spectrum is that of independent particles, without local fields or spin–orbit coupling. The free electrons' damping isn't calculated, but taken as 0.1 eV. The transitions between bands are smeared by 0.1 eV, and their lifetimes, which would smooth peaks and dips, are left out.", "A reflectance is a flat surface's at normal incidence, and the colour is that of its mirror reflection in daylight. They and ε are means over polarisations. The film is free-standing and has that mean ε, and the sunlight is AM1.5G. The sphere is far smaller than the wavelength, and a value for a range is a mean over photon energy.", "The lowest plasmon is taken as the first energy at which ε₁ rises through zero with an ε₂ under 2, or under 5 if that zero is sharp. The strongest peak of energy loss can lie far higher. Over 8 eV ε₁ often grazes zero, so the plasmon can be many eV wide, and another zero could have counted. Its energy hasn't been tested against measurement."], "values": {"unscreened_plasma_energy_of_free_electrons_eV": 4.22, "least_unscreened_plasma_energy_over_polarisations_eV": 3.24, "polarisation_of_plasmon_and_onset": "along b", "lowest_plasmon_eV": 19.44, "interband_onset_eV": null, "reflectance_percent": {"450 nm": 40, "550 nm": 48, "633 nm": 53, "650 nm": 53}, "permittivity_at_633_nm": {"ε1": 1.1, "ε2": 21}, "interband_ε2": {"0.5 eV": 33, "0.75 eV": 22, "1 eV": 13, "1.25 eV": 13, "1.5 eV": 16, "2 eV": 20, "3 eV": 11, "5 eV": 9.2}, "colour_CIELAB": {"L*": 75, "a*": 1, "b*": 9, "C*": 9}, "sunlight_absorbed_by_an_opaque_piece_percent": 50, "daylight_through_a_10_nm_film_percent": 29, "width_of_hyperbolic_range_eV": 0.0, "absorption_of_a_small_sphere_in_water_um2_per_um3": {"400 to 700 nm": 16, "700 to 1350 nm": 6.2}, "mean_interband_ε2_from_800_to_2500_nm": 18}, "structure": {"cell": {"a": 6.629, "b": 4.115, "c": 7.181}, "sites": [["Mg", "4c", 0.0156, 0.25, 0.1685], ["Ir", "4c", 0.1594, 0.25, 0.541], ["Ge", "4c", 0.2922, 0.25, 0.8631]], "relaxed_in": "r²SCAN", "starting_structure": "a calculated one, made by putting other elements into a structure from the Materials Project or the Crystallography Open Database and relaxing it with the learned potential PET-OMat"}, "ground_state": {"method": "r²SCAN", "program": "dft", "energy_above_hull_meV_per_atom": 0, "magnetic_order": "none"}, "notes_on_the_results": {"notes": ["The free electrons' plasma energy is 4.22 eV (3.2 along a, 5.4 along b and 3.6 along c). The plasmon is given for light polarised along b, where the crystal conducts best. That polarisation's ε₁ first rises through zero at 1.23 eV, but with an ε₂ of 16 that is too damped to count as a plasmon. The lowest zero that is sharp, or has little loss, is the plasmon at 19.44 eV.", "Up to 8 eV, the mean ε₂ of the transitions between bands has a local peak of 23 at 1.8 eV. For light polarised along b, the ε₂ of the transitions between bands is already over 1 at 0.3 eV, the lowest energy that is looked at, so no onset is given. A clear window, in which it stays under 1 just above the plasmon, is looked for only where the plasmon lies under 5 eV.", "At 633 nm, by axis, ε is 4.0 + 14i along a, −3.5 + 21i along b and 2.7 + 28i along c. Depending on the polarisation, it reflects 44% along a, 58% along b and 57% along c, a contrast of 13 points by the unrounded values.", "The absorption of a small sphere of it in water has no strong, clear peak between 0.5 and 5 eV, but rises to 48 μm² per μm³ by 5 eV. The sphere's plasmon needs ε₁ near −3.5 and a small ε₂.", "From 4.60 eV to 7.48 eV, ε₁ is negative for one polarisation and positive for another, and that is the widest of several such stretches. But to count as hyperbolic it has to be larger in size than ε₂ in both, and no such range is 0.05 eV wide. Within that stretch it comes nearest at 5.87 eV, where ε is 0.02 + 9.5i along a, 1.2 + 7.9i along b and −1.2 + 7.6i along c."]}, "run_times": {"this_property": ["r²SCAN single point with independent-particle optics (12 atoms, 320 k-points, 160-point k-mesh for the optics, 163 bands, k·p interpolation between the k-points): 2.7 min on 4 vCPUs (AMD EPYC)."]}}